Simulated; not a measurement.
{"formula": "Y2ScInS6", "space_group": "R3", "property": "point defect", "of": {"defect": "S vacancy", "site": ["S", "9b", 0.0427, 0.684, 0.2684]}, "method": {"name": "HSE06 supercell at one k-point, with the atoms held where r²SCAN left them after a search in PBEsol, and corrected for its size", "program": "VASP 6.6.1, with our DFT code for the band gap and the permittivities, and pydefect 0.10.1 for the correction", "known_error": "Seven anion vacancies' levels were 0.5 eV from measured ones on average."}, "notes": ["Only the nearest neighbours are listed, so longer bonds may be left out.", "The remaining notes are on the crystal's structure and ground state.", "The gap in r²SCAN is typically 20 to 30% too narrow, by our tests."], "caution": "Some of these results are doubtful; see the notes after them.", "structure": {"cell": {"a": 6.731, "c": 17.961}, "sites": [["Y", "3a", 0, 0, 0], ["Y", "3a", 0, 0, 0.4954], ["Sc", "3a", 0, 0, 0.6978], ["In", "3a", 0, 0, 0.2024], ["S", "9b", 0.0415, 0.348, 0.7683], ["S", "9b", 0.0427, 0.684, 0.2684]], "relaxed_in": "r²SCAN", "starting_structure": "a calculated one from the Alexandria database"}, "values": {"host_band_gap_eV": 2.65, "stable_charges": [2, 0], "further_charges_may_be_stable": true, "transition_levels": [{"charges": "+2/0", "above_valence_band_eV": 1.67, "below_conduction_band_eV": 0.97}]}, "ground_state": {"method": "r²SCAN", "program": "our DFT code", "energy_above_hull_meV_per_atom": 52, "magnetic_order": "none"}, "notes_on_the_results": {"notes": ["Charges from +2 to 0 were calculated, in a supercell of 50 atoms whose images lie 9.8 Å apart. There, at one mean-value k-point, away from Γ, VASP relaxed eight defect structures with PBEsol, and then, with r²SCAN, the best at each charge that the defect held. A relaxation stops, often at its first step in the second functional, once it is predicted to gain under 4 meV more in the first or 8 meV in the second, and that gain is counted. One that runs out of steps may have up to 50 meV left. The size correction (after Kumagai and Oba) uses a static permittivity of 18 to 20 by axis. Of two sites it is on the one that is lowest at a charge of +2, by 0.02 eV in PBEsol. Its other charges were started only there, and on another site its levels may differ.", "VASP then ran HSE06 on four of the defect's structures and on the perfect cell, with the atoms held. Those are the states that were stable in r²SCAN or might become so, and the hybrid hasn't tested any other charge. The valence-band top is the perfect cell's highest level, moved by r²SCAN's step from its k-point to the true top, and the gap of 2.6 eV is HSE06's by our DFT code.", "As the Fermi level rises through the gap, the defect's charge goes from +2 to 0. (+2/0) lies 1.67 eV above the valence-band top and 0.97 eV below the conduction-band bottom. It takes more than one electron at once (negative U), and there the charge +1 lies 0.36 eV higher. No negative state was found to be stable in the gap.", "Counting from the valence-band top, the study from r²SCAN's energies, in the same gap, has (+2/0) at 1.58 eV.", "At a charge of +2, its nearest In (at first 2.57 Å away) moves about 0.45 Å outwards, its nearest Sc (at first 2.65 Å away) moves about 0.25 Å outwards, and its 2 nearest Y (at first 2.71 to 2.78 Å away) move about 0.3 Å outwards. At a charge of 0, one In atom nearby moves 1.1 Å towards the site, and then has 4 S at 2.72 to 3.12 Å.", "No run was made at a negative charge, since the search stops where PBEsol shows no level of the defect's own for more electrons, so such a state isn't ruled out.", "HSE06 often makes so wide a gap too narrow, by a few tenths of an eV or, in the widest, by over 2 eV, so levels may lie further from one edge or both than is given, and one just inside the true gap may be missed."]}, "run_times": {"this_property": ["Our DFT code, r²SCAN single point (10 atoms, 50 k-points): 8 s on 4 vCPUs (Intel Xeon).", "Our DFT code, HSE06 single point with band energies (10 atoms, 50 k-points, bands at 2 k-points): 43 s on 16 vCPUs (AMD EPYC).", "Our DFT code, r²SCAN single point with band energies (10 atoms, 98 k-points, bands at 4 k-points): 13 s on 4 vCPUs (Intel Xeon).", "Our DFT code, r²SCAN DFPT Γ-point phonons, permittivity and Born charges with their ground state (10 atoms, 4×4×4 k-mesh, further k-points of its own for the field's response): 39 s on 16 vCPUs (Intel Xeon).", "pydefect, finite-size charge corrections, 17 runs: 2 to 3 s each on 4 vCPUs, summing to 38 s.", "Its runs, timed or not, include those on the perfect crystal, and the semilocal search for the defect's structures."]}}